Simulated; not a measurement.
{"formula": "Sr2ZrF8", "space_group": "I-42m", "property": "infrared spectrum", "method": {"name": "r²SCAN, from the harmonic vibrations at Γ and the Born charges", "program": "dft", "known_error": "In our tests of r²SCAN on 200 measured infrared and Raman lines of 41 crystals, half of the frequencies were within 1.6% and nine in ten within 7%, soft ones worst, but no intensity was compared with a measurement."}, "notes": ["By symmetry, the optical modes are 5A1 + 2B1, seen in Raman spectra alone; 5B2 + 8E, seen in both Raman and infrared spectra; and 2A2, seen in neither.", "Only a few kinds of bond are examined in naming a mode's motion, so it may also stretch others.", "The lines are at their harmonic, transverse frequencies, and a negative one is imaginary. Stability away from Γ wasn't calculated. Intensities are areas, averaged over directions and for a mole of the formula as it's written. A relative one has the largest as 100, and is null where symmetry forbids the line. Brackets give the direction of the field that is absorbed. Only the main shares of the kinetic energy are given.", "The remaining notes are on the crystal's structure and ground state.", "The gap of a halide in r²SCAN is typically 25 to 35% too narrow, by our tests."], "caution": "Some of these results are doubtful; see the notes after them.", "structure": {"cell": {"a": 5.42, "c": 11.668}, "sites": [["Sr", "4e", 0, 0, 0.3318], ["Zr", "2a", 0, 0, 0], ["F", "8i", 0.1708, 0.1708, 0.1572], ["F", "8i", 0.2473, 0.2473, 0.4493]], "relaxed_in": "r²SCAN", "starting_structure": "a calculated one, made by putting other elements into a structure from the Materials Project or the Crystallography Open Database and relaxing it with the learned potential PET-OMat"}, "values": {"infrared_active_lines": 13, "strongest_line_cm-1": null, "as_calculated_for_the_unstable_structure": {"strongest_line_cm-1": 496, "its_intensity_km_per_mol": 1314, "total_intensity_km_per_mol": 3305, "highest_polar_longitudinal_frequency_cm-1": 596, "lines": [{"frequency_cm-1": -31, "symmetry": "A2", "relative_intensity": null, "raman_active": false, "kinetic_energy": "F 100%", "motion": "turns ZrF₈ groups"}, {"frequency_cm-1": 38, "symmetry": "E (⊥ c)", "relative_intensity": 16, "raman_active": true, "kinetic_energy": "F 70%, Sr 28%"}, {"frequency_cm-1": 86, "symmetry": "B1", "relative_intensity": null, "raman_active": true, "kinetic_energy": "F 100%", "motion": "bends ZrF₈ groups"}, {"frequency_cm-1": 112, "symmetry": "E (⊥ c)", "relative_intensity": 8, "raman_active": true, "kinetic_energy": "F 62%, Sr 38%"}, {"frequency_cm-1": 128, "symmetry": "A1", "relative_intensity": null, "raman_active": true, "kinetic_energy": "Sr 63%, F 37%"}, {"frequency_cm-1": 145, "symmetry": "E (⊥ c)", "relative_intensity": 4, "raman_active": true, "kinetic_energy": "Sr 51%, F 44%"}, {"frequency_cm-1": 157, "symmetry": "B2 (∥ c)", "relative_intensity": 30, "raman_active": true, "kinetic_energy": "F 61%, Sr 38%"}, {"frequency_cm-1": 218, "symmetry": "A2", "relative_intensity": null, "raman_active": false, "kinetic_energy": "F 100%", "motion": "bends ZrF₈ groups"}, {"frequency_cm-1": 233, "symmetry": "E (⊥ c)", "relative_intensity": 5, "raman_active": true, "kinetic_energy": "F 73%, Zr 16%", "motion": "stretches Zr–F antisymmetrically"}, {"frequency_cm-1": 237, "symmetry": "E (⊥ c)", "relative_intensity": 23, "raman_active": true, "kinetic_energy": "F 68%, Sr 27%"}, {"frequency_cm-1": 245, "symmetry": "A1", "relative_intensity": null, "raman_active": true, "kinetic_energy": "F 65%, Sr 35%", "motion": "bends ZrF₈ groups"}, {"frequency_cm-1": 248, "symmetry": "B2 (∥ c)", "relative_intensity": 12, "raman_active": true, "kinetic_energy": "Zr 71%, F 15%"}, {"frequency_cm-1": 260, "symmetry": "B1", "relative_intensity": null, "raman_active": true, "kinetic_energy": "F 100%", "motion": "bends ZrF₈ groups"}, {"frequency_cm-1": 261, "symmetry": "E (⊥ c)", "relative_intensity": 8, "raman_active": true, "kinetic_energy": "F 73%, Zr 25%", "motion": "bends ZrF₈ groups"}, {"frequency_cm-1": 302, "symmetry": "A1", "relative_intensity": null, "raman_active": true, "kinetic_energy": "F 100%", "motion": "stretches Zr–F antisymmetrically"}, {"frequency_cm-1": 319, "symmetry": "B2 (∥ c)", "relative_intensity": 12, "raman_active": true, "kinetic_energy": "F 98%"}, {"frequency_cm-1": 346, "symmetry": "E (⊥ c)", "relative_intensity": 6, "raman_active": true, "kinetic_energy": "F 93%", "motion": "bends ZrF₈ groups"}, {"frequency_cm-1": 367, "symmetry": "B2 (∥ c)", "relative_intensity": 16, "raman_active": true, "kinetic_energy": "F 94%", "motion": "bends ZrF₈ groups"}, {"frequency_cm-1": 372, "symmetry": "A1", "relative_intensity": null, "raman_active": true, "kinetic_energy": "F 99%", "motion": "bends ZrF₈ groups"}, {"frequency_cm-1": 496, "symmetry": "E (⊥ c)", "relative_intensity": 100, "raman_active": true, "kinetic_energy": "F 81%, Zr 18%", "motion": "stretches Zr–F antisymmetrically"}, {"frequency_cm-1": 505, "symmetry": "B2 (∥ c)", "relative_intensity": 11, "raman_active": true, "kinetic_energy": "F 95%", "motion": "stretches Zr–F antisymmetrically"}, {"frequency_cm-1": 582, "symmetry": "A1", "relative_intensity": null, "raman_active": true, "kinetic_energy": "F 100%", "motion": "stretches Zr–F"}]}}, "ground_state": {"method": "r²SCAN", "program": "dft", "energy_above_hull_meV_per_atom": 62, "magnetic_order": "none"}, "notes_on_the_results": {"notes": ["No line or strength counts as a value, since the structure is unstable.", "The Born charges, as means over directions and each element's atoms, are 2.52 for Sr, 4.59 for Zr and −1.20 for F. A line's dipole needn't follow from the mean Born charges, since their principal values run from −2.24 to −0.66 for F.", "An imaginary frequency means that in r²SCAN the crystal would distort along that vibration. Moving the atoms along the vibration at 31i cm⁻¹ would lower the space group to I-4.", "The polar mode at 38 cm⁻¹ is so soft that a small error in the forces would move it far."]}, "run_times": {"this_property": ["r²SCAN DFPT Γ-point phonons, permittivity and Born charges with their ground state (11 atoms, 75 k-points, further k-points of its own for the field's response): 15 s on 16 vCPUs (AMD EPYC)."]}}